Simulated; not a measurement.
{"formula": "Mn2C", "space_group": "P-31m", "property": "relaxed structure and formation energy", "method": {"name": "r²SCAN", "program": "dft", "known_error": "On magnetic metals in our tests, it missed measured formation enthalpies by 0.08 eV per atom and volumes by 2% on average. Its competing phases and elements may have used any of our builds. Put on one zero, their energies agreed within 0.13 meV per atom in nine of ten, but about one magnetic run in fifty ended in another state."}, "notes": ["A learned potential took the relaxation's first steps, and DFT finished it. No distortion of lower symmetry was looked for, except any that an order of spins or orbitals brings, so the crystal may be unstable against one.", "The hull is built from a list of measured and predicted phases of these elements, in the same method. Most of those were relaxed by a learned potential and then loosely by DFT, which in a few left the potential's cell as it was.", "In our tests the cohesive energies of 22 transition metals missed by 0.4 eV per atom on average, and a compound carries its elements' errors in proportion.", "The states at the Fermi level are averaged over about 0.1 eV.", "A label such as C1 counts that element's sites, in the structure's order.", "r²SCAN can give a metal moments that are too large, or that the real one lacks, and can choose the wrong order."], "values": {"formation_energy_eV_per_atom": -0.04, "energy_above_hull_meV_per_atom": 37, "cohesive_energy_eV_per_atom": 4.73, "band_gap_eV": 0.0, "states_at_fermi_level_per_eV_per_atom": 0.58, "unenhanced_sommerfeld_coefficient_mJ_per_K2_per_mol_of_atoms": 1.36, "density_g_per_cm3": 6.5, "volume_Å3_per_atom": 10.39, "magnetic_order": "ferromagnetic", "kind_of_order_is_decided_in_this_method": true, "net_moment_μB_per_formula_unit": 5.27, "dimensions_of_bonding": 3, "is_polar": false, "nearest_neighbours_Å": {"Mn–C": 1.98}, "neighbours": {"Mn": "3 C (2 at 1.98 and 1 at 1.99 Å) and 12 Mn at 2.76 to 2.86 Å", "C1": "6 Mn at 1.99 Å [CMn₆ octahedron]", "C2": "6 Mn at 1.98 Å [CMn₆ octahedron]"}, "lowest_mixture_of_other_formulas": [{"formula": "Mn4C", "space_group": "Pm-3m", "share_of_atoms": 0.833, "formation_energy_eV_per_atom": -0.076, "structure_is_from": "our own calculations"}, {"formula": "C", "share_of_atoms": 0.167}], "energy_above_that_mixture_meV_per_atom": 23}, "structure": {"cell": {"a": 4.908, "c": 4.482}, "sites": [["Mn", "6k", 0.3359, 0, 0.2495], ["C", "1a", 0, 0, 0], ["C", "2d", "1/3", "2/3", 0.5]], "relaxed_in": "r²SCAN", "before_relaxation": {"source": "a calculated one from the Open Quantum Materials Database", "space_group": "P-31m", "cell": {"a": 4.824, "c": 4.382}, "sites": [["Mn", "6k", 0.3431, 0, 0.243], ["C", "1a", 0, 0, 0], ["C", "2d", "1/3", "2/3", 0.5]]}}, "notes_on_the_results": {"notes": ["Through its 3 C, Mn shares an edge with 1 Mn, and corners with 13 Mn (Mn–C–Mn 88 to 180°).", "The formation energy is relative to antiferromagnetic δ-Mn (lower in r²SCAN than its usual form) and graphite.", "The crystal lies 37 meV per atom above another structure of this formula, one built by analogy with a form of Fe₂C, in space group Pnnm. That structure has a formation energy of −0.077 eV per atom and 10.5 Å³ per atom, and is listed with 6 atoms in its primitive cell. On its own mesh of k-points, that structure's gap is zero in r²SCAN."]}, "run_times": {"relaxation_and_ground_state": ["The learned potential PET-OMat, first guess at the structure, which DFT may not use (9 atoms): 9 s on 4 vCPUs (AMD EPYC).", "r²SCAN single point, 9 runs (9 atoms): from 9 s (576 k-points, light settings) to 20 s (576 k-points, spin-polarised, light settings) on 4 vCPUs (AMD EPYC), summing to 2.4 min.", "r²SCAN single point, 14 runs (spin-polarised): from 7 s (18 atoms, 320 k-points, light settings) to 37 s (36 atoms, 144 k-points, light settings) on 16 vCPUs (AMD EPYC), summing to 3.1 min.", "r²SCAN relaxation, 4 runs (spin-polarised): from 12 s (9 atoms, 576 k-points, 7 steps) to 41 s (18 atoms, 224 k-points, 9 steps) on 16 vCPUs (AMD EPYC), summing to 89 s.", "r²SCAN single point with band energies (9 atoms, 1,100 k-points, bands at 280 k-points, spin-polarised): 12 s on 16 vCPUs (AMD EPYC).", "Together these used 87 vCPU-minutes."]}}